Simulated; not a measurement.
{"formula": "CaCuAs2O7", "space_group": "P2_1/c", "property": "band gap and magnetic moments under pressure", "method": {"name": "r²SCAN, from cells of slightly less and more volume with the shape and atoms relaxed, at 0 K", "program": "dft", "known_error": "In our tests of r²SCAN on nine mostly stiff crystals without moments, the gap's dE/d ln V was on average 1.0 eV from the measured one and its dE/dP 7 meV per GPa, though a soft crystal's error per GPa can be many times that, and those tests say nothing of a magnet's slopes."}, "notes": ["The remaining notes are on the crystal's structure and ground state.", "r²SCAN can choose the wrong magnetic order, or give one to a crystal that really has none."], "caution": "Some of these results are doubtful; see the notes after them.", "structure": {"cell": {"a": 7.224, "b": 8.934, "c": 9.268, "beta": 109.42}, "sites": [["Ca", "4e", 0.2487, 0.0659, 0.4428], ["Cu", "4e", 0.2158, 0.0516, 0.8186], ["As", "4e", 0.0221, 0.6992, 0.4554], ["As", "4e", 0.4193, 0.7389, 0.7353], ["O", "4e", 0.0048, 0.5886, 0.3052], ["O", "4e", 0.0103, 0.6196, 0.915], ["O", "4e", 0.1532, 0.1781, 0.9645], ["O", "4e", 0.249, 0.6406, 0.5827], ["O", "4e", 0.3487, 0.5809, 0.2166], ["O", "4e", 0.3672, 0.2294, 0.7995], ["O", "4e", 0.4259, 0.644, 0.8916]], "relaxed_in": "r²SCAN", "starting_structure": "a measured one from the Crystallography Open Database"}, "values": {"gap_slope_with_pressure_meV_per_GPa": 7.5, "gap_slope_with_log_volume_eV": -0.6, "least_direct_gap_slope_with_log_volume_eV": -0.48, "log_moment_slope_with_log_volume": 0.0, "hydrostatic_bulk_modulus_GPa": 80.4}, "ground_state": {"method": "r²SCAN", "program": "dft", "energy_above_hull_meV_per_atom": 18, "band_gap_eV": 1.78, "magnetic_order": "antiferromagnetic"}, "notes_on_the_results": {"notes": ["With 2% less and more volume (steps of 0.02 in ln V), and the shape and atoms relaxed, in the same magnetic order, the pressure changes by +1.69 and −1.52 GPa, which is a bulk modulus of 80.4 GPa. Each 1% of volume changes a by 0.31%, b by 0.22% and c by 0.42%, and the angles too.", "The r²SCAN gap changes by +15 meV when squeezed and by −9 meV when stretched, so dE/d ln V is −0.60 eV and dE/dP is 7.5 meV per GPa. The two sides differ, so that slope is rough.", "The least direct gap changes by +12 meV when squeezed and by −7 meV when stretched, so its dE/d ln V is −0.48 eV and its dE/dP is 6.0 meV per GPa. The two sides differ, so that slope is rough.", "The integral of the spin density's size, which is 0.10 μB per atom, changes by −0.01% when squeezed and by 0.00% when stretched, so d ln m/d ln V is 0.00.", "A slope of under 1 eV in the volume is within the method's error, so even its sign is unsure.", "The remaining notes are on the crystal's structure and ground state.", "Without a U, the gap in r²SCAN of a compound with moments on an open d shell can be several times too narrow."]}, "run_times": {"this_property": ["r²SCAN relaxation in a fixed cell, 7 runs (44 atoms, 72 k-points, spin-polarised): from 2.1 min (4 steps) to 4.9 min (7 steps) on 16 vCPUs (AMD EPYC), summing to 25 min.", "r²SCAN single point with band energies, 3 runs (44 atoms, 72 k-points, bands at 50 k-points, spin-polarised): 1.7 to 3.0 min each on 16 vCPUs, summing to 7.0 min.", "Together these used 8.5 vCPU-hours."]}}